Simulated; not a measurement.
{"formula": "Cu3PSe4", "space_group": "I-42m", "property": "point defect", "of": {"defect": "Cu vacancy", "site": ["Cu", "2a", 0, 0, 0]}, "method": {"name": "r²SCAN supercell at one k-point, searched from several starting structures in PBEsol, corrected for its size, and set against HSE06's band edges", "program": "VASP 6.6.1, with our DFT code for the band edges and the permittivity, and pydefect 0.10.1 for the correction"}, "notes": ["The remaining notes are on the crystal's structure and ground state.", "r²SCAN puts Cu's and Ag's filled d levels too high, so such a compound's gap is typically 0.6 to 1.1 eV too narrow, and can close."], "caution": "Some of these results are doubtful; see the notes after them.", "values": {"host_band_gap_eV": 0.95, "stable_charges": [0, -1], "transition_levels": [{"charges": "0/-1", "above_valence_band_eV": 0.03, "below_conduction_band_eV": 0.92, "kind": "shallow acceptor"}], "formation_energy_with_fermi_level_at_valence_band_top_eV": {"0": 0.19, "-1": 0.22}, "formation_energy_with_fermi_level_in_mid_gap_eV": -0.26, "growth_for_these_energies": {"favours_the_defect": "most", "chemical_potentials_from_elements_at_0_K_eV": {"Cu": -0.39}, "in_equilibrium_with": ["solid Cu₂PSe₄ from OQMD"]}, "opposite_growth": {"chemical_potentials_from_elements_at_0_K_eV": {"Cu": -0.16}, "in_equilibrium_with": ["solid CuSe from our own calculations", "solid Cu₄P₃Se₄ from OQMD"], "adds_to_formation_energy_eV": 0.23}}, "structure": {"cell": {"a": 5.497, "c": 10.826}, "sites": [["Cu", "2a", 0, 0, 0], ["Cu", "4d", 0, 0.5, 0.25], ["P", "2b", 0, 0, 0.5], ["Se", "8i", 0.239, 0.239, 0.3767]], "relaxed_in": "r²SCAN", "starting_structure": "a calculated one from the Open Quantum Materials Database"}, "ground_state": {"method": "r²SCAN", "program": "our DFT code", "energy_above_hull_meV_per_atom": 0, "magnetic_order": "none"}, "notes_on_the_results": {"notes": ["Charges from +1 to −1 were calculated, in a supercell of 48 atoms whose images lie 10.2 Å apart. There, at one mean-value k-point, away from Γ, VASP relaxed seven defect structures with PBEsol, and then, with r²SCAN, the best at each charge that the defect held. A relaxation stops, often at its first step in the second functional, once it is predicted to gain under 4 meV more in the first or 8 meV in the second, and that gain is counted. One that runs out of steps may have up to 50 meV left. The size correction (after Kumagai and Oba) uses a static permittivity of 14.1 to 14.2 by axis, from our DFT code's perturbation theory with r²SCAN. That functional gives this crystal a direct gap of only 0.28 eV, so the permittivity is a rough one, from a coarse k-mesh that avoids the points of high symmetry. Of two sites it is on the one that is lowest at a charge of −1, by 0.04 eV in PBEsol. Its other charges were started only there, and on another site its levels may differ.", "Aligned by the mean electrostatic potential, HSE06's valence-band top lies 0.54 eV below r²SCAN's, and its conduction-band bottom 0.13 eV above r²SCAN's, whose gap is 0.27 eV with the supercell's settings. Unless it is said below, a deep level stays put while those edges move, so its depth changes by that edge's shift.", "The level (0/−1) is shallow: no deeper state of its hole was found by a search that began in PBEsol, and a hydrogen-like model with a calculated band mass of 0.47 free-electron masses binds it by roughly 0.032 eV.", "At a charge of −1, its 4 nearest Se (at first 2.43 Å away) move about 0.05 Å inwards.", "With the Fermi level less than 0.73 eV below the conduction-band bottom its energy is below zero, so it would form until it had pushed the Fermi level back.", "Another form of this crystal is 4 meV per atom lower, so this one may be unstable to a distortion that this supercell can't hold."], "on_the_method": {"known_error": "This sort of defect wasn't checked systematically, but donors' levels deeper than 0.1 eV were 0.4 eV from measured ones on average, and anion vacancies' 0.6 eV; formation energies were 0.5 eV off for Schottky and Frenkel pairs, nearly all in halides, and a like calculation of neutral oxygen vacancies was 0.8 eV off."}}, "run_times": {"this_property": ["Our DFT code, r²SCAN single point (8 atoms, 75 k-points): 7 s on 4 vCPUs (AMD EPYC).", "Our DFT code, HSE06 single point with band energies (8 atoms, 5×5×5 k-mesh, bands at 3 k-points): 78 s on 16 vCPUs (AMD EPYC).", "Our DFT code, HSE06 single point (8 atoms, 5×5×5 k-mesh): 36 s on 16 vCPUs (AMD EPYC).", "Our DFT code, r²SCAN single point with band energies (8 atoms, 147 k-points, bands at 4 k-points): 11 s on 4 vCPUs (AMD EPYC).", "Our DFT code, r²SCAN DFPT permittivity and Born charges with their ground state (8 atoms, 75 k-points): 13 min on 4 vCPUs (AMD EPYC).", "Our DFT code, r²SCAN DFPT Γ-point phonons with their ground state (8 atoms, 75 k-points): 15 min on 16 vCPUs (AMD EPYC).", "pydefect, finite-size charge corrections, 6 runs: 2 s each on 4 vCPUs (Intel Xeon), summing to 12 s.", "Its runs, timed or not, include those on the perfect crystal, and any on an element, but not those behind its hull of competing phases."]}}